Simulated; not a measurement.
{"formula": "CaFe4(PO4)4", "space_group": "P-1", "property": "band gap", "method": {"name": "HSE06, without phonons or spin–orbit coupling", "program": "dft", "known_error": "In our tests on 44 magnetic insulators of 3d metals, HSE06 missed the measured gap, mostly an edge of absorption, by 0.7 eV on average, and was usually too wide."}, "notes": ["Whether the gap is direct is judged in the zone of the magnetic cell, which is twice as large as the crystal's primitive cell and folds its bands.", "The remaining notes are on the crystal's structure and ground state.", "r²SCAN+U can choose the wrong magnetic order, or give one to a crystal that really has none."], "caution": "The crystal's structure or ground state is in some doubt; see the notes after the results.", "structure": {"cell": {"a": 5.399, "b": 7.735, "c": 8.495, "alpha": 81.94, "beta": 91.22, "gamma": 105.05}, "sites": [["Ca", "1a", 0, 0, 0], ["Fe", "2i", 0.1362, 0.7216, 0.5292], ["Fe", "2i", 0.4305, 0.6779, 0.0393], ["P", "2i", 0.1351, 0.3519, 0.7995], ["P", "2i", 0.2948, 0.1411, 0.316], ["O", "2i", -0.0624, 0.5718, 0.3694], ["O", "2i", 0.1116, 0.7257, 0.0971], ["O", "2i", 0.1925, -0.0549, 0.3935], ["O", "2i", 0.2658, 0.1977, 0.8021], ["O", "2i", 0.0803, 0.2414, 0.3155], ["O", "2i", 0.3273, 0.4971, 0.8764], ["O", "2i", 0.4767, 0.7563, 0.5958], ["O", "2i", 0.3569, 0.1388, 0.1405]], "relaxed_in": "r²SCAN+U (U = 2.5 eV on Fe)", "starting_structure": "a calculated one from the Alexandria database"}, "values": {"band_gap_eV": 1.63, "gap_type": "direct", "least_direct_gap_eV": 1.63, "sizes_of_the_largest_moments_within_atomic_spheres_μB": {"Fe": 3.93, "O": 0.12}}, "ground_state": {"method": "r²SCAN+U", "program": "dft", "energy_above_hull_meV_per_atom": 71, "band_gap_eV": 1.08, "magnetic_order": "antiferromagnetic"}, "notes_on_the_results": {"notes": ["The remaining notes are on the crystal's structure and ground state.", "The crystal's relaxation moved far from the starting structure."]}, "run_times": {"this_property": ["HSE06 single point with band energies (50 atoms, 12 k-points, bands at 6 k-points, spin-polarised): 3.0 min on 32 vCPUs (Intel Xeon)."]}}